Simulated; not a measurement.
{"formula": "Na2Al2TeS3", "space_group": "C2", "property": "lattice thermal conductivity", "of": {"temperature_K": 600}, "method": {"name": "the phonons' Boltzmann equation by relaxation times, with three-phonon and isotope scattering, and wave-like tunnelling between branches, on forces from r²SCAN+rVV10", "program": "The DFT code and phono3py 4.13, with our own scripts for the force constants", "known_error": "In our tests near 300 K, some in PBEsol, crystals that were too anharmonic for this method or had imaginary modes came out at 0.3 to 4 times the measured value."}, "notes": ["Te and S are ordered here on sites with like surroundings, over which a real sample may mix them at random. The conductivity is the ordered model's. Scattering by disorder is left out, so the disordered alloy's may be several times lower, above all where it mixes unlike masses.", "An element's sites are numbered in the order in which the structure lists them.", "Wavevectors q are in the reciprocal axes of the conventional cell.", "The values leave out spin–orbit coupling.", "The remaining notes are on the crystal's structure and ground state.", "The gap in r²SCAN+rVV10 is typically 20 to 30% too narrow, by our tests."], "caution": "Some of these results are doubtful; see the notes after them.", "values": {"conductivity_W_per_m_K": null}, "structure": {"cell": {"a": 11.027, "b": 6.356, "c": 6.619, "beta": 122.43}, "sites": [["Na", "4c", 0.1574, 0, 0.8857], ["Al", "4c", 0.1332, 0.4486, 0.3984], ["Te", "2a", 0, 0.6642, 0], ["S", "2b", 0, 0.2637, 0.5], ["S", "4c", 0.2471, 0.7035, 0.6754]], "relaxed_in": "r²SCAN+rVV10", "starting_structure": "a calculated one, made by putting other elements into a structure from the Materials Project or the Crystallography Open Database and relaxing it with the learned potential PET-OMat"}, "ground_state": {"method": "r²SCAN+rVV10", "program": "dft", "energy_above_hull_meV_per_atom": 17, "magnetic_order": "none"}, "notes_on_the_results": {"notes": ["The conductivity isn't settled, since the fitted force constants give imaginary phonons, among them a long sound wave of 5i cm⁻¹ at q = (0, 1/7, 0) (in the Brillouin zone of C2), moving the atoms mostly along c, with 40% of its kinetic energy on Te, 28% on S (18% on S2), 16% on Na and 16% on Al, which may be the fit's error or a real instability.", "With the imaginary modes simply left out, phono3py gives 1.0 W/(m K) at 600 K, as a mean over directions, with principal values from 0.91 to 1.1. That is by relaxation times and tunnelling, and without four-phonon scattering. It may be far off, and counts as no value. In our test in DFT, five real crystals with modes of up to 110i cm⁻¹ came out at 0.3 to 1.9 times their measured conductivities.", "A separate calculation of its harmonic spectrum, by frozen waves, found no imaginary mode at its own wavevectors."]}, "run_times": {"this_property": ["Drawing of randomly displaced supercells: 2 s on 4 vCPUs (Intel Xeon).", "r²SCAN+rVV10 single point, 140 runs: from 6 s (32 atoms, 2×2×2 k-mesh) to 19 s (40 atoms, 18 k-points) on 16 vCPUs, summing to 23 min.", "r²SCAN+rVV10 single point, 42 runs (24 atoms): from 9 s to 16 s (both of those: 12 k-points) on 4 vCPUs (Intel Xeon), summing to 10 min.", "r²SCAN DFPT permittivity and Born charges with their ground state (8 atoms, 48 k-points, further k-points of its own for the field's response): 26 s on 16 vCPUs (Intel Xeon).", "phono3py, harmonic phonons, after a fit of force constants to given forces (8 atoms, 1,694 q-points): 77 s on 16 vCPUs (AMD EPYC).", "phono3py, phonon Boltzmann transport by relaxation times with three-phonon scattering, after a fit of force constants to given forces (8 atoms, 1,694 q-points): 4.7 min on 16 vCPUs (AMD EPYC).", "Together these used 8.5 vCPU-hours."]}}